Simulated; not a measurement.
{"material": "amorphous SiO₂/largely crystalline HfO₂ with an oxide layer of 75% Ge and 25% Po", "family": "dipole layers between amorphous silica and largely crystalline hafnia", "design": {"dopant": "Po", "codopant": "Ge", "share": 75}, "added_cations_1e14_per_cm2": {"Ge": 5.44, "Po": 1.81}, "method": "Learned potentials made this structure. NEP89 quenched the two films, and PET-MAD relaxed them, and then, with every mass set to 25 u, melted the middle of the stack at 5000 K, held it at 3200 K for 4.5 ps, cooled it to 1400 K in 9 ps and then to 100 K, and relaxed it. r²SCAN at 500 eV (PAW, Γ point, dipole correction) then relaxed it for up to 12 steps, towards 0.12 eV/Å. Atoms tagged 0 stayed where the potentials put them, and those tagged 2 moved as one body. The undoped stacks' and crystalline oxides' values were calculated beforehand in the DFT code, with the same PAW files. A threshold shift is the vacuum step of a blank, which is the same stack with a layer of HfO₂, less this stack's.", "check_against_measurements": "This method missed its check: for six elements, differences between mean shifts were 0.32 V off, where 0.25 was allowed and predicting no change gives 0.44. That supports a large change's direction, and not its size. The other quantities are unchecked. No measured shift was compared for Ge. No measured shift was compared for Po.", "limits": "There is no silicon channel, gate metal or fixed charge, and the layer was put at the interface by hand. The potentials have no explicit long-range electrostatics. PET-MAD's energies favour large dipoles more than r²SCAN's do, so it probably exaggerates differences between layers. The slab's free faces can set its gap. The melt's height is fixed by an assumed volume for each oxide, which the added thickness mostly repeats.", "note": "This is one small glass. Its step scatters from glass to glass by 0.6 to 1.2 V, depending on the layer, so only the mean of many is a prediction. A state's shares are as the DFT code divides it among the atoms, and another division would give other shares.", "zero_of_the_shifts": "The blank only adds HfO₂ to HfO₂, which should shift nothing, yet its vacuum step lies 0.26 ± 0.05 V from that of the stack with no layer, for an unknown cause. So the zero of these shifts is unsure by about that much, and those from the blank were mostly more negative than the measured ones.", "threshold_shift_of_all_cells_V": {"mean": -0.609, "standard_error": 0.074, "cells": 126, "mean_from_the_stack_with_no_layer": -0.348}, "r2SCAN": {"vacuum_step_hafnia_less_silica_eV": 0.002, "slab_gap_eV": 2.527, "highest_filled_state_shares": {"O": 0.95, "Si": 0.0, "Hf": 0.05, "Ge": 0.0, "Po": 0.0}, "lowest_empty_state_shares": {"O": 0.47, "Si": 0.04, "Hf": 0.0, "Ge": 0.0, "Po": 0.49}, "threshold_shift_V": -1.946, "largest_force_left_eV_per_angstrom": 2.383, "dopants": {"Ge": {"effective_coordination_number": 4.32, "oxygen_bond_angstrom": 1.78, "share_of_its_oxygens_on_Si": 0.36, "share_of_its_oxygens_on_Hf": 0.5}, "Po": {"effective_coordination_number": 4.1, "oxygen_bond_angstrom": 2.097, "share_of_its_oxygens_on_Si": 0.67, "share_of_its_oxygens_on_Hf": 0.56}}, "Si_O_Si_bridges": 40, "oxygens_on_one_Si": 17, "O_O_bonds": 0}, "structure_from_the_learned_potentials": {"cell_angstrom": [10.5, 10.5, 29.0], "elements": "O O O O O Si Si O Si Si Si Si O O O O O O Si O O O Si O Si Si O Si Si O O O O O O Si O O O O Si O O O O Si Si Si O O O Si Si Si O O O O O O O Si O O O Si O O Si Si O O Hf Hf O Hf Hf O Hf O O O O O Hf O O O O Hf O O Hf Hf Hf Hf Hf O Hf O O Hf Hf O O O O O O O O Hf O O Hf O Hf O O O O O Hf O O Hf O O O O O Hf O O O O Hf O Hf O O O Hf O O O Ge Ge Po O O O O O O O O O Po O Ge Ge O Ge O Ge O O", "tags": "111000101010110100111100010011000101110011101011010100111101110001110000212121122211121111122121111122212111222222222221211111122122211121121222111111111111111111111111", "positions_angstrom": [[0.445, 1.58, 9.594], [1.596, 7.44, 9.882], [8.031, 8.997, 12.012], [3.056, 2.138, 5.136], [9.836, 2.84, 7.428], [6.588, 8.017, 8.385], [8.438, 7.56, 12.665], [6.633, 6.939, 7.181], [2.867, 8.23, 9.237], [5.746, 5.693, 6.693], [4.23, 4.242, 10.603], [9.728, 3.36, 5.874], [9.914, 9.653, 10.077], [4.043, 1.467, 19.05], [7.892, 8.933, 8.23], [1.694, 10.208, 10.938], [4.562, 0.267, 6.303], [6.863, 2.815, 7.368], [6.256, 6.608, 11.227], [0.637, 5.413, 11.129], [3.882, 3.423, 11.999], [6.412, 7.345, 9.804], [1.737, 2.535, 5.969], [1.404, 1.349, 7.045], [3.181, 6.99, 6.548], [1.455, 5.796, 9.761], [0.522, 5.616, 8.377], [4.098, 9.515, 7.169], [7.273, 10.362, 11.564], [3.649, 9.674, 12.743], [2.936, 9.624, 8.321], [5.341, 8.984, 8.058], [10.031, 4.957, 5.999], [10.221, 1.071, 12.129], [1.696, 6.51, 6.147], [0.229, 0.401, 10.75], [3.902, 8.42, 10.422], [5.716, 3.121, 17.155], [3.284, 7.019, 8.183], [5.412, 4.876, 8.054], [4.668, 8.872, 11.749], [2.871, 4.884, 9.922], [5.337, 5.315, 11.039], [1.871, 3.975, 6.738], [2.604, 6.946, 12.653], [6.883, 3.196, 5.774], [2.841, 6.205, 14.118], [3.872, 0.633, 15.108], [3.531, 8.483, 6.047], [3.742, 4.858, 14.115], [0.426, 2.668, 5.013], [4.217, 7.366, 16.734], [5.512, 3.273, 8.168], [0.095, 1.511, 8.001], [7.726, 0.367, 10.065], [7.48, 0.965, 12.695], [2.475, 10.293, 14.964], [1.237, 5.693, 14.175], [6.562, 4.777, 5.644], [5.706, 10.04, 11.329], [8.76, 3.327, 14.421], [8.706, 10.047, 9.055], [9.449, 0.382, 7.903], [4.343, 6.039, 5.968], [8.344, 2.953, 5.166], [4.326, 3.435, 13.616], [5.036, 3.091, 9.724], [5.466, 7.581, 12.288], [0.892, 5.282, 6.839], [4.426, 1.811, 5.926], [4.299, 2.592, 7.349], [5.72, 2.302, 5.078], [7.356, 1.801, 23.557], [0.417, 3.516, 19.774], [2.103, 0.658, 23.976], [0.439, 7.08, 19.94], [3.855, 1.808, 23.556], [5.696, 9.632, 20.266], [9.482, 1.888, 17.165], [2.1, 5.911, 23.984], [0.352, 3.061, 21.978], [9.103, 8.351, 23.925], [7.686, 8.539, 18.607], [9.098, 6.859, 20.488], [2.537, 2.023, 17.86], [5.607, 0.657, 23.979], [7.237, 5.607, 18.742], [3.3, 7.16, 15.332], [1.532, 1.765, 19.657], [7.364, 3.791, 19.412], [7.723, 1.31, 15.564], [0.35, 5.586, 22.169], [3.85, 7.061, 23.554], [0.359, 0.079, 19.459], [9.103, 9.719, 22.447], [7.061, 3.596, 15.652], [7.234, 7.126, 19.918], [6.726, 1.798, 19.323], [9.03, 1.565, 13.778], [7.834, 7.332, 14.089], [9.1, 5.909, 23.987], [0.352, 1.804, 23.557], [5.604, 9.722, 22.451], [0.516, 3.193, 17.619], [5.602, 5.913, 23.983], [2.04, 9.633, 20.272], [0.084, 8.802, 15.951], [5.529, 4.354, 20.293], [7.355, 0.336, 22.159], [5.602, 3.099, 23.931], [9.103, 3.096, 23.939], [2.102, 9.725, 22.448], [2.099, 8.352, 23.92], [0.352, 8.312, 21.967], [7.353, 7.058, 23.556], [0.352, 0.339, 22.161], [9.102, 4.468, 22.464], [7.362, 3.059, 21.978], [5.599, 8.354, 23.926], [9.079, 4.159, 20.365], [3.853, 8.313, 21.968], [6.899, 5.456, 15.664], [3.834, 5.363, 19.65], [2.107, 4.476, 20.492], [9.612, 1.818, 19.201], [7.414, 10.382, 19.47], [2.387, 3.171, 15.992], [7.357, 8.308, 21.97], [3.852, 5.585, 22.171], [8.814, 7.013, 16.789], [3.856, 0.339, 22.163], [5.602, 4.473, 22.461], [2.104, 3.099, 23.931], [7.84, 9.087, 15.85], [0.473, 5.447, 18.782], [7.768, 6.38, 11.729], [0.351, 7.06, 23.553], [5.124, 7.028, 19.884], [3.824, 8.628, 19.732], [9.101, 0.652, 23.977], [9.067, 10.439, 17.787], [7.354, 5.585, 22.17], [2.1, 4.472, 22.46], [3.854, 3.061, 21.974], [8.231, 3.345, 17.438], [3.746, 8.586, 17.71], [7.361, 7.136, 15.771], [0.963, 10.255, 15.846], [3.033, 0.932, 11.891], [3.887, 5.992, 17.553], [2.557, 7.011, 19.9], [6.217, 0.122, 17.57], [5.819, 3.27, 14.065], [3.688, 1.867, 13.946], [9.136, 9.979, 20.409], [0.072, 8.521, 18.605], [1.173, 0.454, 17.476], [10.067, 7.524, 12.636], [1.735, 4.852, 16.887], [10.38, 1.057, 15.273], [5.409, 1.673, 18.041], [0.873, 6.409, 12.563], [2.909, 3.968, 18.342], [9.246, 8.657, 17.282], [5.292, 10.363, 14.844], [6.712, 10.378, 15.895], [3.963, 1.186, 16.586], [5.726, 7.71, 16.262]]}, "structure_after_r2SCAN": {"cell_angstrom": [10.5, 10.5, 29.0], "elements": "O O O O O Si Si O Si Si Si Si O O O O O O Si O O O Si O Si Si O Si Si O O O O O O Si O O O O Si O O O O Si Si Si O O O Si Si Si O O O O O O O Si O O O Si O O Si Si O O Hf Hf O Hf Hf O Hf O O O O O Hf O O O O Hf O O Hf Hf Hf Hf Hf O Hf O O Hf Hf O O O O O O O O Hf O O Hf O Hf O O O O O Hf O O Hf O O O O O Hf O O O O Hf O Hf O O O Hf O O O Ge Ge Po O O O O O O O O O Po O Ge Ge O Ge O Ge O O", "tags": "111000101010110100111100010011000101110011101011010100111101110001110000212121122211121111122121111122212111222222222221211111122122211121121222111111111111111111111111", "positions_angstrom": [[0.47, 1.758, 9.544], [1.487, 7.493, 9.787], [7.875, 8.999, 11.832], [3.056, 2.138, 5.136], [9.836, 2.84, 7.428], [6.588, 8.017, 8.385], [8.336, 7.601, 12.547], [6.633, 6.939, 7.181], [2.809, 8.212, 9.188], [5.746, 5.693, 6.693], [4.122, 4.226, 10.671], [9.728, 3.36, 5.874], [10.032, 9.899, 10.144], [3.9, 1.416, 18.783], [7.892, 8.933, 8.23], [1.772, 10.993, 11.371], [4.562, 0.267, 6.303], [6.863, 2.815, 7.368], [6.206, 6.539, 11.188], [0.55, 5.477, 11.103], [3.643, 3.386, 12.042], [6.304, 7.284, 9.761], [1.737, 2.535, 5.969], [1.404, 1.349, 7.045], [3.181, 6.99, 6.548], [1.398, 5.832, 9.763], [0.522, 5.616, 8.377], [4.098, 9.515, 7.169], [7.15, 10.379, 11.441], [3.64, 9.702, 12.64], [2.936, 9.624, 8.321], [5.341, 8.984, 8.058], [10.031, 4.957, 5.999], [9.859, 1.387, 12.012], [1.696, 6.51, 6.147], [0.217, 0.761, 10.826], [3.795, 8.353, 10.402], [5.498, 3.167, 17.091], [3.284, 7.019, 8.183], [5.412, 4.876, 8.054], [4.579, 8.764, 11.712], [2.821, 4.947, 9.957], [5.303, 5.224, 11.089], [1.871, 3.975, 6.738], [2.412, 7.231, 12.533], [6.883, 3.196, 5.774], [2.68, 6.473, 13.979], [3.644, 0.363, 14.907], [3.531, 8.483, 6.047], [3.601, 5.174, 13.802], [0.426, 2.668, 5.013], [4.108, 7.514, 16.594], [5.512, 3.273, 8.168], [0.095, 1.511, 8.001], [7.671, 0.376, 9.973], [7.147, 0.989, 12.566], [2.248, 10.062, 14.785], [1.094, 5.904, 14.071], [6.562, 4.777, 5.644], [5.564, 9.979, 11.127], [8.404, 3.446, 14.207], [8.756, 10.049, 9.089], [9.449, 0.382, 7.903], [4.343, 6.039, 5.968], [8.344, 2.953, 5.166], [3.771, 3.485, 13.862], [4.923, 3.087, 9.727], [5.418, 7.523, 12.248], [0.892, 5.282, 6.839], [4.426, 1.811, 5.926], [4.299, 2.592, 7.349], [5.72, 2.302, 5.078], [7.368, 1.919, 23.33], [0.462, 3.633, 19.538], [2.115, 0.776, 23.75], [0.452, 7.208, 19.741], [3.867, 1.926, 23.33], [5.68, 9.732, 20.049], [9.426, 2.0, 17.007], [2.112, 6.03, 23.758], [0.364, 3.179, 21.751], [9.115, 8.469, 23.699], [7.658, 8.614, 18.445], [9.128, 6.946, 20.268], [2.525, 2.108, 17.49], [5.62, 0.776, 23.753], [7.271, 5.666, 18.586], [3.151, 7.376, 15.203], [1.511, 1.891, 19.324], [7.376, 3.88, 19.316], [7.457, 1.362, 15.368], [0.362, 5.705, 21.943], [3.863, 7.18, 23.327], [0.386, 0.176, 19.259], [9.116, 9.837, 22.221], [6.797, 3.658, 15.568], [7.237, 7.17, 19.767], [6.71, 1.878, 19.198], [8.714, 1.683, 13.68], [7.754, 7.352, 13.958], [9.113, 6.028, 23.76], [0.364, 1.922, 23.33], [5.616, 9.84, 22.224], [0.584, 3.283, 17.21], [5.615, 6.032, 23.757], [2.02, 9.725, 20.028], [-0.127, 8.845, 15.743], [5.534, 4.465, 20.069], [7.367, 0.454, 21.932], [5.614, 3.218, 23.704], [9.116, 3.214, 23.713], [2.114, 9.843, 22.221], [2.112, 8.471, 23.693], [0.364, 8.431, 21.74], [7.366, 7.176, 23.33], [0.364, 0.458, 21.935], [9.114, 4.586, 22.238], [7.374, 3.177, 21.751], [5.611, 8.472, 23.699], [9.138, 4.284, 20.135], [3.866, 8.432, 21.741], [6.694, 5.531, 15.482], [3.828, 5.451, 19.458], [2.104, 4.603, 20.248], [9.596, 1.964, 18.965], [7.425, 10.457, 19.314], [2.663, 3.399, 15.512], [7.37, 8.426, 21.743], [3.864, 5.704, 21.944], [8.692, 7.069, 16.632], [3.868, 0.458, 21.937], [5.615, 4.592, 22.235], [2.117, 3.217, 23.705], [7.705, 9.149, 15.662], [0.536, 5.566, 18.477], [7.735, 6.363, 11.632], [0.363, 7.178, 23.327], [5.113, 7.117, 19.618], [3.831, 8.74, 19.564], [9.114, 0.771, 23.751], [8.944, 10.547, 17.559], [7.367, 5.704, 21.943], [2.112, 4.59, 22.234], [3.867, 3.179, 21.748], [8.098, 3.393, 17.214], [3.642, 8.729, 17.54], [7.236, 7.193, 15.649], [0.731, 10.298, 15.638], [3.645, 1.018, 11.746], [3.744, 6.104, 17.336], [2.564, 7.105, 19.717], [6.086, 0.18, 17.425], [5.253, 3.148, 14.252], [3.279, 1.62, 13.625], [9.169, 10.101, 20.184], [0.032, 8.631, 18.38], [1.058, 0.58, 17.202], [9.949, 7.693, 12.424], [1.763, 5.003, 16.708], [10.206, 1.144, 15.032], [5.388, 1.731, 18.019], [0.734, 6.576, 12.465], [2.879, 4.016, 18.085], [9.12, 8.725, 17.139], [5.132, 10.265, 14.629], [6.526, 10.393, 15.753], [3.771, 1.148, 16.246], [5.61, 7.804, 16.107]]}, "run_times": ["melt and quench of 2 cells with the learned potential PET-MAD, 64 runs (168 atoms): 3,401 to 5,595 s each on 4 vCPUs (AMD EPYC, Intel Xeon).", "r²SCAN relaxation, 128 runs (168 atoms): 415 to 2,333 s each on 16 vCPUs (AMD EPYC, Intel Xeon).", "HSE06 single point, 4 runs (168 atoms): 967 to 1,011 s each on 16 vCPUs (AMD EPYC)."]}